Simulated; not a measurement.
{"formula": "C13H9ClN2O4", "space_group": "P-1", "property": "relaxed structure and formation energy", "method": {"name": "r²SCAN+rVV10", "program": "dft", "known_error": "On molecular and organic crystals with hydrogen in our tests, none with a Hubbard U, it put 14 formation energies 0.1 eV per atom below their measured enthalpies, and made volumes 5% too small, on average. Its competing phases and elements may have used any of our builds. Put on one zero, their energies agreed within 0.13 meV per atom in nine of ten, but about one magnetic run in fifty ended in another state."}, "notes": ["The hull is built from a list of measured and predicted phases of these elements, in the same method. Most of those were relaxed by a learned potential and then loosely by DFT, which in a few left the potential's cell as it was.", "The formation energy leaves out zero-point energy, which matters with so much hydrogen, and in our tests those of compounds rich in N–H bonds lay 0.06 to 0.19 eV per atom below their measured enthalpies.", "The cohesive energy is relative to free atoms, and not to free molecules.", "An organic compound can lie far above the hull and still keep, since its bonds change only over high barriers.", "The groups are judged by their atoms' distances, and leave out bonds to metals.", "A label such as C1 counts that element's sites, in the structure's order.", "The formation energy is relative to graphite, H₂ molecules, O₂ molecules, N₂ molecules and Cl₂ molecules.", "Our list of phases has no other structure of this formula, so none was compared.", "In a crystal of molecules, the gap in r²SCAN+rVV10 was typically 35 to 45% narrower than by G₀W₀ in our tests."], "structure": {"cell": {"a": 7.336, "b": 9.003, "c": 9.406, "alpha": 98.13, "beta": 105.37, "gamma": 103.6}, "sites": [["C", "2i", 0.0266, 0.2055, 0.1714], ["C", "2i", 0.0467, 0.3382, 0.2769], ["C", "2i", 0.0451, 0.5469, 0.7593], ["C", "2i", 0.09, 0.8186, 0.9784], ["C", "2i", 0.1594, 0.5727, 0.9083], ["C", "2i", 0.1807, 0.7056, 0.0141], ["C", "2i", 0.238, 0.9903, 0.5651], ["C", "2i", 0.2626, 0.8727, 0.4655], ["C", "2i", 0.2921, 0.1266, 0.8359], ["C", "2i", 0.3148, 0.0041, 0.7188], ["C", "2i", 0.3505, 0.559, 0.1327], ["C", "2i", 0.3648, 0.7705, 0.521], ["C", "2i", 0.4389, 0.7881, 0.6757], ["H", "2i", 0.0287, 0.4444, 0.6764], ["H", "2i", 0.1023, 0.1212, 0.2072], ["H", "2i", 0.1061, 0.9206, 0.0616], ["H", "2i", 0.1618, 0.0735, 0.5272], ["H", "2i", 0.2001, 0.8593, 0.3448], ["H", "2i", 0.2599, 0.3731, 0.9364], ["H", "2i", 0.3879, 0.6784, 0.4464], ["H", "2i", 0.4731, 0.9136, 0.884], ["H", "2i", 0.4844, 0.2885, 0.2707], ["O", "2i", 0.1776, 0.2036, 0.7866], ["O", "2i", 0.2978, 0.6987, 0.1519], ["O", "2i", 0.3897, 0.1405, 0.9709], ["O", "2i", 0.4535, 0.5224, 0.2368], ["N", "2i", 0.2667, 0.4858, 0.9846], ["N", "2i", 0.4138, 0.9039, 0.7683], ["Cl", "2i", 0.1954, 0.3623, 0.4609]], "relaxed_in": "r²SCAN+rVV10", "before_relaxation": {"source": "a measured one from the Crystallography Open Database", "space_group": "P-1", "cell": {"a": 7.59, "b": 9.081, "c": 9.744, "alpha": 99.24, "beta": 107.38, "gamma": 101.18}, "sites": [["C", "2i", 0.0173, 0.2064, 0.1682], ["C", "2i", 0.0346, 0.3377, 0.2702], ["C", "2i", 0.0543, 0.5473, 0.7676], ["C", "2i", 0.0927, 0.8157, 0.9795], ["C", "2i", 0.1626, 0.5712, 0.9143], ["C", "2i", 0.1804, 0.7032, 0.0169], ["C", "2i", 0.2438, 0.9894, 0.5718], ["C", "2i", 0.2698, 0.8723, 0.4754], ["C", "2i", 0.2958, 0.126, 0.8363], ["C", "2i", 0.3183, 0.0034, 0.7213], ["C", "2i", 0.3472, 0.5577, 0.1376], ["C", "2i", 0.37, 0.7712, 0.53], ["C", "2i", 0.4416, 0.7875, 0.6799], ["H", "2i", 0.0415, 0.4594, 0.6979], ["H", "2i", 0.0796, 0.1324, 0.1985], ["H", "2i", 0.1059, 0.9034, 0.0497], ["H", "2i", 0.1762, 0.0581, 0.5352], ["H", "2i", 0.2195, 0.8621, 0.3739], ["H", "2i", 0.2812, 0.3971, 0.9546], ["H", "2i", 0.3888, 0.6929, 0.466], ["H", "2i", 0.467, 0.911, 0.865], ["H", "2i", 0.4921, 0.2809, 0.2813], ["O", "2i", 0.1821, 0.2015, 0.7879], ["O", "2i", 0.2945, 0.6966, 0.1544], ["O", "2i", 0.3929, 0.14, 0.9673], ["O", "2i", 0.446, 0.5213, 0.241], ["N", "2i", 0.2679, 0.4848, 0.9926], ["N", "2i", 0.4154, 0.9028, 0.7705], ["Cl", "2i", 0.1754, 0.3595, 0.4529]]}}, "values": {"formation_energy_eV_per_atom": -0.302, "energy_above_hull_meV_per_atom": 249, "cohesive_energy_eV_per_atom": 5.25, "band_gap_eV": 2.41, "gap_is_direct": false, "least_direct_gap_eV": 2.43, "density_g_per_cm3": 1.71, "volume_Å3_per_atom": 9.8, "magnetic_order": "none", "covalent_groups_of_non_metals_per_formula_unit": {"C7H4ClNO2": 1, "C6H5NO2": 1}, "dimensions_of_bonding": 0, "is_polar": false, "nearest_neighbours_Å": {"H–N": 1.03, "C–H": 1.08, "C–O": 1.21, "C–N": 1.34, "C–C": 1.37, "C–Cl": 1.74}, "neighbours": {"C1, C3, C4, C7, C8 and C12": "1 H at 1.08 Å and 2 C at 1.37 to 1.40 Å (C–C–C 116 to 121°)", "C2": "2 C at 1.39 Å (123° apart) and 1 Cl at 1.74 Å", "C5 and C10": "1 N at 1.34 to 1.38 Å and 2 C at 1.38 to 1.52 Å", "C6": "1 O at 1.37 Å and 2 C at 1.37 and 1.39 Å", "C9": "2 O at 1.25 Å (127° apart) and 1 C at 1.52 Å", "C11": "2 O at 1.21 and 1.40 Å and 1 N at 1.36 Å", "C13": "1 H at 1.08 Å, 1 N at 1.34 Å and 1 C at 1.38 Å (N–C–C 120°)", "H1, H2, H3, H4, H5, H7 and H9": "1 C at 1.08 Å", "H6": "1 N at 1.03 Å, facing 1 O at 1.78 Å (N–H···O 154°)", "H8": "1 N at 1.04 Å, facing 1 O at 1.67 Å (N–H···O 151°)", "O1, O3 and O4": "1 C at 1.21 to 1.25 Å", "O2": "2 C at 1.37 and 1.40 Å (107° apart)", "N1 and N2": "1 H at 1.03 to 1.04 Å and 2 C at 1.34 to 1.38 Å (C–N–C 110 to 123°)", "Cl": "1 C at 1.74 Å"}, "lowest_mixture_of_other_formulas": [{"formula": "C", "share_of_atoms": 0.397}, {"formula": "NH4HCO3", "space_group": "Pccn", "share_of_atoms": 0.345, "formation_energy_eV_per_atom": -0.965, "structure_is_from": "the Materials Project"}, {"formula": "NH4Cl", "space_group": "P-43m", "share_of_atoms": 0.207, "formation_energy_eV_per_atom": -0.706, "structure_is_from": "the Materials Project"}, {"formula": "CO2", "space_group": "Pa-3", "share_of_atoms": 0.052, "formation_energy_eV_per_atom": -1.384, "structure_is_from": "the Materials Project"}], "energy_above_that_mixture_meV_per_atom": 249}, "measured": ["Measured at 298 K: a = 7.590 Å, b = 9.081 Å, c = 9.744 Å, α = 99.24°, β = 107.38° and γ = 101.18° (Roy and Ghosh, CrystEngComm, 2020; COD 7240660). The relaxed volume is 7.0% smaller. In the measured cell, the relaxed fractional coordinates put every atom but H within 0.15 Å of its measured place, and every H within 0.28 Å. A measured place of H is often rough, above all where it was found with X-rays, which hardly see H and put it too near the atom that it is bonded to."], "notes_on_the_results": {"notes": ["DFT reaches this structure both by itself and after a learned potential has taken the relaxation's first steps. No distortion of lower symmetry was looked for, except any that an order of spins or orbitals brings, so the crystal may be unstable against one.", "Its volume ends 7% smaller than in the measured structure from which it began. The calculation leaves out thermal and zero-point expansion.", "The strongest bonds, judged by their lengths, form separate C₇H₄O₂NCl and C₆H₅O₂N groups, and the shortest contact between those is H–O at 1.67 Å. That joins two of one kind of part, and not parts of different kinds. Between atoms other than H it is O–N at 2.63 Å.", "No moments survive from a start with parallel spins.", "The band gap is indirect, from the zone-boundary point k = (0.5, −0.5, 0) to the zone-boundary point k = (0.5, 0, 0). The least direct gap lies at the zone-boundary point k = (0.5, −0.5, 0). Here k is in the reciprocal axes of the conventional cell."]}, "run_times": {"relaxation_and_ground_state": ["The learned potential PET-MAD, first guess at the structure, which DFT may not use (58 atoms): 45 s on 4 vCPUs (AMD EPYC).", "r²SCAN+rVV10 single point, 2 runs (58 atoms, 18 k-points, spin-polarised): 14 to 16 s each on 16 vCPUs (AMD EPYC).", "r²SCAN+rVV10 relaxation, 5 runs (58 atoms): from 10 s (18 k-points, 2 steps) to 37 s (18 k-points, 15 steps) on 16 vCPUs (AMD EPYC), summing to 98 s.", "r²SCAN+rVV10 single point with band energies, 2 runs (58 atoms, 18 k-points): 16 s (bands at 78 k-points) and 16 s (bands at 46 k-points) on 16 vCPUs (AMD EPYC).", "Together these used 46 vCPU-minutes."]}}